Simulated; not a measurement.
{"formula": "Ba3Ni2Al2", "space_group": "Pbcm", "property": "electric field gradients and quadrupole couplings", "method": {"name": "r²SCAN", "program": "our DFT code", "known_error": "In our tests on 74 crystals, 83 quadrupole couplings of various elements lay typically 10% from the measured ones, and within 25% four times in five, though small ones can be far off."}, "notes": ["The gradients are for atoms at rest. Vzz is the tensor's principal value of largest size. A coupling is the size of eQVzz/h, for the isotope's tabulated quadrupole moment Q (Stone, IAEA, INDC(NDS)-0833, 2021). A site's number counts its element's sites in the structure's order.", "The gradient at Ni is less sure than the known error says. In our repeats of gradients over 0.3 × 10²¹ V/m² that passed our other checks, our DFT code's and VASP's sizes differed by over a quarter at 17 of 48 sites of Ni and 12 of 44 of Ir, against 4% of all others."], "caution": "Some of these results are doubtful; see the notes after them.", "structure": {"cell": {"a": 6.484, "b": 8.856, "c": 13.347}, "sites": [["Ba", "4d", 0.1978, 0.2252, 0.25], ["Ba", "8e", 0.342, 0.6026, 0.5933], ["Ni", "8e", 0.0976, 0.5275, 0.0822], ["Al", "4c", 0.1032, 0.25, 0], ["Al", "4d", 0.2586, 0.5781, 0.25]], "relaxed_in": "r²SCAN", "starting_structure": "a guess, made by putting other elements into a known structure and scaling its cell"}, "values": {"sites": {"Ba1": {"Vzz_1e21_V_per_m2": 6.26, "asymmetry": 0.43, "isotope": "137Ba", "quadrupole_coupling_size_MHz": 35.7, "highest_NQR_line_MHz": 18.4}, "Ba2": {"Vzz_1e21_V_per_m2": 14.8, "asymmetry": 0.79, "isotope": "137Ba", "quadrupole_coupling_size_MHz": 84.6, "highest_NQR_line_MHz": 46.5}, "Ni": {"Vzz_1e21_V_per_m2": -3.54, "asymmetry": 0.99, "isotope": "61Ni", "quadrupole_coupling_size_MHz": 13.9, "highest_NQR_line_MHz": 7.98}, "Al1": {"Vzz_1e21_V_per_m2": -2.23, "asymmetry": 0.63, "Vzz_axis": "at 38° to its shortest bond (to Ni)", "isotope": "27Al", "quadrupole_coupling_size_MHz": 7.91, "highest_NQR_line_MHz": 2.22}, "Al2": {"Vzz_1e21_V_per_m2": 2.55, "asymmetry": 0.87, "Vzz_axis": "at 84° to its shortest bond (to Ni)", "isotope": "27Al", "quadrupole_coupling_size_MHz": 9.06, "highest_NQR_line_MHz": 2.45}}}, "ground_state": {"method": "r²SCAN", "program": "our DFT code", "energy_above_hull_meV_per_atom": 300, "magnetic_order": "none"}, "notes_on_the_results": {"notes": ["By Löwdin's projections, Al1's p orbital along the axis of Vzz holds 0.86 electrons, and the two across it 0.72 each on average; Al2's p orbital along the axis of Vzz holds 0.65 electrons, and the two across it 0.82 each on average. These counts move charge from anions to cations, so they compare only between sites with like neighbours, and to about 0.03 electron. In our tests an imbalance of under 0.2 electron followed the gradient poorly.", "At Ba1, Ba2 and Ni, a coarser mesh of k-points may change the gradient by up to a quarter, or by 0.04 × 10²¹ V/m² where it is small.", "Where the asymmetry is near 1, Vzz's sign and axis say little.", "The remaining notes are on the crystal's structure and ground state.", "The crystal's relaxation moved far from the starting structure."]}, "run_times": {"this_property": ["Our DFT code, r²SCAN single point with electric field gradients, 2 runs (28 atoms): 37 s (140 k-points) and 49 s (105 k-points) on 16 vCPUs (Intel Xeon).", "Our DFT code, r²SCAN single point (28 atoms, 120 k-points): 66 s on 16 vCPUs (Intel Xeon).", "Together these used 41 vCPU-minutes."]}}